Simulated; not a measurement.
{"formula": "MoSe2", "space_group": "P6_3/mmc", "property": "point defect", "of": {"defect": "Br on Se's site"}, "method": {"name": "r²SCAN+rVV10 supercell at one k-point, searched from several starting structures in PBEsol, corrected for its size, and set against HSE06's band edges, with the energies of the states that are stable or nearly so from a larger supercell of 114 atoms", "program": "VASP 6.6.1, with our DFT code for the band edges and the permittivity, and pydefect 0.10.1 for the correction", "known_error": "Twenty donors' levels were 0.15 eV from measured ones on average, but the seven deeper than 0.1 eV were 0.4 off and the worst 1.4; formation energies were 0.5 eV off for Schottky and Frenkel pairs, nearly all in halides, and a like calculation of neutral oxygen vacancies was 0.8 eV off; those tests had no larger supercell."}, "notes": ["Charges from +1 to −1 were calculated, in a supercell of 54 atoms whose images lie 9.9 Å apart. There, at one mean-value k-point, away from Γ, VASP relaxed eight defect structures with PBEsol, and then, with r²SCAN+rVV10, the best at each charge that the defect held. A relaxation stops, often at its first step in the second functional, once it is predicted to gain under 4 meV more in the first or 8 meV in the second, and that gain is counted. One that runs out of steps may have up to 50 meV left. The size correction (after Kumagai and Oba) uses a static permittivity of 6.8 to 16.4 by axis.", "Br₂ is taken as no richer than at 1000 K and 1 bar, and all else is at 0 K."], "caution": "Some of these results are doubtful; see the notes after them.", "values": {"host_band_gap_eV": 1.39, "stable_charges": [1, 0, -1], "transition_levels": [{"charges": "+1/0", "above_valence_band_eV": 1.03, "below_conduction_band_eV": 0.36}, {"charges": "0/-1", "above_valence_band_eV": 1.31, "below_conduction_band_eV": 0.08}], "formation_energy_with_fermi_level_at_valence_band_top_eV": {"+1": 0.41, "0": 1.44, "-1": 2.75}, "formation_energy_with_fermi_level_in_mid_gap_eV": 1.1, "growth_for_these_energies": {"favours_the_defect": "most", "chemical_potentials_from_elements_at_0_K_eV": {"Br": -1.09, "Se": -1.06}, "in_equilibrium_with": ["solid MoBr₂ from the Materials Project"]}, "unpaired_electrons": {"+1": 0, "0": 1, "-1": 2}, "capture_of_a_carrier": {"charge_before": 0, "captures": "hole", "zero_phonon_line_eV": 1.03, "relaxation_energy_eV": 0.1, "mean_phonon_energy_meV": 26, "huang_rhys_factor": 3.8, "classical_barrier_to_nonradiative_capture_eV": 2.17, "emission_peak_if_radiative_eV": 0.93, "emission_width_at_300_K_eV": 0.18}}, "structure": {"cell": {"a": 3.305, "c": 13.092}, "sites": [["Mo", "2c", "1/3", "2/3", 0.25], ["Se", "4f", "1/3", "2/3", 0.6234]], "relaxed_in": "r²SCAN+rVV10", "starting_structure": "a calculated one from the Materials Project"}, "ground_state": {"method": "r²SCAN+rVV10", "program": "our DFT code", "energy_above_hull_meV_per_atom": 0, "magnetic_order": "none"}, "notes_on_the_results": {"notes": ["Aligned by the mean electrostatic potential, HSE06's valence-band top lies 0.22 eV below r²SCAN+rVV10's, and its conduction-band bottom 0.20 eV above r²SCAN+rVV10's, whose gap is 0.98 eV with the supercell's settings. Unless it is said below, a deep level stays put while those edges move, so its depth changes by that edge's shift.", "With r²SCAN+rVV10, VASP also relaxed the states that are stable or nearly so in a larger supercell, of 114 atoms whose images lie 14.4 Å apart, and corrected them likewise. That changed their energies by −0.06 eV at +1, −0.01 eV at 0, +0.05 eV at 0 with the electron trapped and −0.04 eV at −1. The results include those changes, while the structures, the relaxation that follows a capture and any other state's energy are the first cell's. Counting from the valence-band top, the first cell alone gave (+1/0) at 0.98 eV; (0/−1) at 1.35 eV.", "At a charge of +1, it has 3 Mo at 2.57 Å, where Se had 3 Mo at 2.53 Å. At a charge of 0, with one unpaired electron and 50% of the atoms' spin on one Mo, it has 3 Mo at 2.61 to 2.72 Å, where Se had 3 Mo at 2.53 Å. At a charge of −1, with two unpaired electrons and 74% of the atoms' spin on three Mo, it has 3 Mo at 2.67 to 2.73 Å, where Se had 3 Mo at 2.53 Å.", "At a charge of 0 the defect can capture a hole from the valence-band top, which frees 1.03 eV. The atoms then move, by 1.4 amu^½ Å in mass-weighted distance, and give 0.10 eV to phonons, so the emission peaks at 0.93 eV. By the forces that set off that motion, the phonons' mean energy is 26 meV, and so the Huang–Rhys factor is 3.8. That makes the band 0.12 eV wide at half its height in the cold, and 0.18 eV at 300 K. The two states' parabolas cross 2.2 eV up, which is the classical barrier to capture without light. Any error in HSE06's gap passes into these energies. Stiff modes rule the phonons' mean energy, so the Huang–Rhys factor is a lower bound. In our tests in GaN, this method's emission peaks were 0.15 to 0.9 eV too low.", "These further numbers aren't settled. At a charge of 0 the search for a trapped electron found one that is bound by 0.30 eV, but only 23% of it lies on its leading atom. The distortion that traps the electron costs 0.04 eV, so that its light would peak at 1.05 eV.", "The level (0/−1) lies inside r²SCAN's own conduction band, and would leave the gap if it moved with that edge to HSE06's. The level (0/−1) lies so near the conduction-band bottom that the charge −1 may not be stable. Each charge's spin was chosen in PBEsol, at a k-point that splits degenerate levels, so a higher one may be the true one. Only the nearest neighbours are listed, so longer bonds may be left out.", "The remaining notes are on the crystal's structure and ground state.", "At its size, the gap in r²SCAN+rVV10 is typically 20 to 40% too narrow, by our tests, and can be under half the real one."]}, "run_times": {"this_property": ["Our DFT code, r²SCAN single point, 2 runs (6 atoms): 9 s (98 k-points) and 13 s (363 k-points) on 4 vCPUs (Intel Xeon).", "Our DFT code, r²SCAN single point with band energies, 3 runs (6 atoms): from 6 s (243 k-points, bands at 4 k-points) to 12 s (98 k-points, bands at 18 k-points) on 4 vCPUs, summing to 26 s.", "Our DFT code, HSE06 single point with band energies (6 atoms, 128 k-points, bands at 3 k-points): 28 s on 16 vCPUs (AMD EPYC).", "Our DFT code, r²SCAN DFPT Γ-point phonons, permittivity and Born charges with their ground state (6 atoms, 300 k-points, 300-point k-mesh for the density and further k-points of its own for the field's response): 25 s on 16 vCPUs (AMD EPYC).", "pydefect, finite-size charge corrections, 19 runs: 2 to 4 s each on 4 vCPUs, summing to 47 s.", "Its runs, timed or not, include those on the perfect crystal, and any on an element, but not those behind its hull of competing phases."]}}